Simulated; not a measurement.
{"formula": "C15H15I2NO4S2", "space_group": "P-1", "property": "relaxed structure and formation energy", "method": {"name": "r²SCAN+rVV10", "program": "dft", "known_error": "On molecular and organic crystals with hydrogen in our tests, none with a Hubbard U, it put 14 formation energies 0.1 eV per atom below their measured enthalpies, and made volumes 5% too small, on average. Its competing phases and elements may have used any of our builds. Put on one zero, their energies agreed within 0.13 meV per atom in nine of ten, but about one magnetic run in fifty ended in another state."}, "notes": ["The values with spin–orbit coupling rest on a further run, with no atom moved. All the others leave it out.", "The hull is built from a list of measured and predicted phases of these elements, in the same method. Most of those were relaxed by a learned potential and then loosely by DFT, which in a few left the potential's cell as it was.", "The formation energy leaves out zero-point energy, which matters with so much hydrogen.", "The cohesive energy is relative to free atoms, and not to free molecules.", "An organic compound can lie far above the hull and still keep, since its bonds change only over high barriers.", "The groups are judged by their atoms' distances, and leave out bonds to metals.", "A label such as C1 counts that element's sites, in the structure's order.", "The formation energy is relative to graphite, H₂ molecules, O₂ molecules, N₂ molecules, orthorhombic S₈ and solid I₂.", "Our list of phases has no other structure of this formula, so none was compared.", "In a crystal of molecules, the gap in r²SCAN+rVV10 was typically 35 to 45% narrower than by G₀W₀ in our tests."], "structure": {"cell": {"a": 7.692, "b": 10.322, "c": 11.608, "alpha": 84.09, "beta": 73.23, "gamma": 78.38}, "sites": [["C", "2i", 0.0016, 0.2029, 0.4601], ["C", "2i", 0.0446, 0.3048, 0.5269], ["C", "2i", 0.1371, 0.4931, 0.7348], ["C", "2i", 0.1888, 0.2545, 0.1235], ["C", "2i", 0.2928, 0.5826, 0.8539], ["C", "2i", 0.3116, 0.7159, 0.103], ["C", "2i", 0.3182, 0.1272, 0.0843], ["C", "2i", 0.3193, 0.1301, 0.3989], ["C", "2i", 0.3459, 0.2615, 0.4076], ["C", "2i", 0.3715, 0.3558, 0.958], ["C", "2i", 0.3903, 0.6047, 0.6339], ["C", "2i", 0.4188, 0.4574, 0.8763], ["C", "2i", 0.4757, 0.7439, 0.0303], ["C", "2i", 0.4735, 0.7231, 0.6335], ["C", "2i", 0.4827, 0.0475, 0.3521], ["H", "2i", 0.0267, 0.7536, 0.6242], ["H", "2i", 0.0741, 0.2607, 0.6107], ["H", "2i", 0.0264, 0.4883, 0.8179], ["H", "2i", 0.0704, 0.6121, 0.4525], ["H", "2i", 0.046, 0.2398, 0.1558], ["H", "2i", 0.1167, 0.8388, 0.4847], ["H", "2i", 0.0767, 0.5164, 0.659], ["H", "2i", 0.1666, 0.5892, 0.9284], ["H", "2i", 0.2257, 0.2958, 0.1948], ["H", "2i", 0.2246, 0.3942, 0.7226], ["H", "2i", 0.2869, 0.0875, 0.0103], ["H", "2i", 0.3109, 0.0533, 0.1588], ["H", "2i", 0.3344, 0.6104, 0.556], ["H", "2i", 0.3554, 0.6679, 0.8561], ["H", "2i", 0.4997, 0.5156, 0.6233], ["O", "2i", 0.1527, 0.0924, 0.4332], ["O", "2i", 0.2019, 0.3596, 0.4541], ["O", "2i", 0.1957, 0.3508, 0.024], ["O", "2i", 0.4932, 0.8521, 0.9547], ["N", "2i", 0.2376, 0.5956, 0.7417], ["S", "2i", 0.3329, 0.8717, 0.6815], ["S", "2i", 0.3442, 0.5702, 0.1867], ["I", "2i", 0.0571, 0.8362, 0.1212], ["I", "2i", 0.4877, 0.1461, 0.6906]], "relaxed_in": "r²SCAN+rVV10", "before_relaxation": {"source": "a measured one from the Crystallography Open Database", "space_group": "P-1", "cell": {"a": 7.826, "b": 10.538, "c": 11.888, "alpha": 84, "beta": 71.98, "gamma": 78.37}, "sites": [["C", "2i", 0.0069, 0.1995, 0.4646], ["C", "2i", 0.0422, 0.3037, 0.5199], ["C", "2i", 0.1562, 0.488, 0.7369], ["C", "2i", 0.1906, 0.2561, 0.1182], ["C", "2i", 0.3025, 0.5768, 0.8547], ["C", "2i", 0.3129, 0.7188, 0.1065], ["C", "2i", 0.3139, 0.1324, 0.0824], ["C", "2i", 0.3217, 0.1314, 0.3982], ["C", "2i", 0.3442, 0.2608, 0.4051], ["C", "2i", 0.3748, 0.3545, 0.955], ["C", "2i", 0.4024, 0.6021, 0.6382], ["C", "2i", 0.4249, 0.4536, 0.8767], ["C", "2i", 0.4762, 0.7451, 0.0349], ["C", "2i", 0.4802, 0.7206, 0.6361], ["C", "2i", 0.4827, 0.0527, 0.3504], ["H", "2i", 0.0243, 0.7657, 0.6068], ["H", "2i", 0.0584, 0.2715, 0.5961], ["H", "2i", 0.0605, 0.4807, 0.8095], ["H", "2i", 0.0641, 0.6275, 0.4657], ["H", "2i", 0.0663, 0.2406, 0.1509], ["H", "2i", 0.0981, 0.833, 0.482], ["H", "2i", 0.1045, 0.5084, 0.6723], ["H", "2i", 0.1911, 0.5857, 0.9205], ["H", "2i", 0.223, 0.2908, 0.1796], ["H", "2i", 0.2406, 0.4073, 0.724], ["H", "2i", 0.2827, 0.0979, 0.0203], ["H", "2i", 0.2981, 0.0704, 0.1494], ["H", "2i", 0.3604, 0.6053, 0.5691], ["H", "2i", 0.3622, 0.6487, 0.8558], ["H", "2i", 0.4974, 0.5262, 0.6342], ["O", "2i", 0.1574, 0.0931, 0.4343], ["O", "2i", 0.198, 0.3567, 0.4522], ["O", "2i", 0.1996, 0.3498, 0.0203], ["O", "2i", 0.4966, 0.8506, 0.96], ["N", "2i", 0.2514, 0.5901, 0.7443], ["S", "2i", 0.3371, 0.8649, 0.6855], ["S", "2i", 0.3401, 0.5752, 0.1867], ["I", "2i", 0.0623, 0.8353, 0.1238], ["I", "2i", 0.4841, 0.1367, 0.689]]}}, "values": {"formation_energy_eV_per_atom": -0.111, "energy_above_hull_meV_per_atom": 325, "cohesive_energy_eV_per_atom": 4.62, "band_gap_eV": 3.0, "gap_is_direct": false, "least_direct_gap_eV": 3.01, "density_g_per_cm3": 2.27, "volume_Å3_per_atom": 11.07, "magnetic_order": "none", "formation_energy_with_spin_orbit_eV_per_atom": -0.11, "band_gap_with_spin_orbit_eV": 2.99, "least_direct_gap_with_spin_orbit_eV": 3.01, "covalent_groups_of_non_metals_per_formula_unit": {"C15H15I2NO4S2": 1}, "dimensions_of_bonding": 0, "is_polar": false, "nearest_neighbours_Å": {"C–H": 1.09, "C–O": 1.35, "C–C": 1.37, "C–N": 1.45, "C–S": 1.72, "C–I": 2.06}, "neighbours": {"C1, C2, C4 and C7": "2 H at 1.09 to 1.10 Å (109° apart), 1 O at 1.44 Å and 1 C at 1.50 to 1.51 Å (O–C–C 110 to 111°)", "C3": "3 H (2 at 1.09 and 1 at 1.10 Å) and 1 N at 1.45 Å", "C5 and C11": "2 H at 1.09 to 1.10 Å (106 to 107° apart), 1 N at 1.46 to 1.47 Å and 1 C at 1.49 to 1.50 Å (N–C–C 111 to 117°)", "C6 and C15": "1 C at 1.37 Å, 1 S at 1.72 Å (C–C–S 111 to 112°) and 1 I at 2.06 Å", "C8, C9, C10 and C13": "1 O at 1.35 to 1.36 Å and 2 C at 1.37 to 1.43 Å", "C12 and C14": "2 C at 1.37 to 1.50 Å (126 to 130° apart) and 1 S at 1.73 Å", "H1, H2, H3, H4, H5, H6, H7, H8, H9, H10, H11, H12, H13, H14 and H15": "1 C at 1.09 to 1.10 Å", "O1, O2, O3 and O4": "2 C at 1.35 to 1.44 Å (111 to 113° apart)", "N": "3 C (1 at 1.45, 1 at 1.46 and 1 at 1.47 Å)", "S1 and S2": "2 C at 1.72 to 1.73 Å (92 to 93° apart)", "I1 and I2": "1 C at 2.06 Å"}, "lowest_mixture_of_other_formulas": [{"formula": "C", "share_of_atoms": 0.372}, {"formula": "(H3O)I·3H2O", "space_group": "P2_1", "share_of_atoms": 0.359, "formation_energy_eV_per_atom": -0.954, "structure_is_by_analogy": true}, {"formula": "NH4I", "space_group": "P4/nmm", "share_of_atoms": 0.154, "formation_energy_eV_per_atom": -0.499, "structure_is_from": "the Materials Project"}, {"formula": "CH4", "space_group": "I-43m", "share_of_atoms": 0.064, "formation_energy_eV_per_atom": -0.258, "structure_is_from": "the Materials Project"}, {"formula": "S", "share_of_atoms": 0.051}], "energy_above_that_mixture_meV_per_atom": 325}, "measured": ["Measured at an unlisted temperature: a = 7.826 Å, b = 10.538 Å, c = 11.888 Å, α = 84.00°, β = 71.98° and γ = 78.37° (Xia et al., RSC Adv., 2015; COD 7219288). The relaxed volume is 5.4% smaller. In the measured cell, the relaxed fractional coordinates put every atom but H within 0.16 Å of its measured place, and every H within 0.31 Å. A measured place of H is often rough, above all where it was found with X-rays, which hardly see H and put it too near the atom that it is bonded to."], "notes_on_the_results": {"notes": ["DFT reaches this structure both by itself and after a learned potential has taken the relaxation's first steps. No distortion of lower symmetry was looked for, except any that an order of spins or orbitals brings, so the crystal may be unstable against one.", "Its volume ends 5% smaller than in the measured structure from which it began. The calculation leaves out thermal and zero-point expansion.", "The strongest bonds, judged by their lengths, form separate C₁₅H₁₅O₄NS₂I₂ groups, and the shortest contact between those is H–H at 2.41 Å. Between atoms other than H it is C–O at 3.21 Å.", "No moments survive from a start with parallel spins.", "The band gap is indirect, from the zone-boundary point k = (0.5, 0.5, 0.5) to a point near k = (0.3, 0.2, 0.45). At their nearest, the two edges' k-points lie 0.22 Å⁻¹ apart. The least direct gap lies at a point near k = (0.36, 0.34, 0.43). Here k is in the reciprocal axes of the conventional cell."]}, "run_times": {"relaxation_and_ground_state": ["The learned potential PET-MAD, first guess at the structure, which DFT may not use (78 atoms): 63 s on 4 vCPUs (AMD EPYC).", "r²SCAN+rVV10 single point, 3 runs (78 atoms, 12 k-points): from 14 s to 33 s (spin-polarised) on 16 vCPUs (Intel Xeon), summing to 72 s.", "r²SCAN+rVV10 relaxation, 4 runs (78 atoms): from 19 s (12 k-points, 5 steps) to 65 s (12 k-points, 11 steps) on 16 vCPUs, summing to 2.9 min.", "r²SCAN+rVV10 single point with band energies, 3 runs (78 atoms, 12 k-points): from 20 s (bands at 22 k-points) to 52 s (bands at 64 k-points) on 16 vCPUs (Intel Xeon), summing to 1.7 min.", "r²SCAN+rVV10+SOC single point with band energies (78 atoms, 12 k-points, bands at 15 k-points): 77 s on 16 vCPUs (Intel Xeon).", "Together these used 2.0 vCPU-hours."]}}